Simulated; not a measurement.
{"formula": "InGaP2", "space_group": "P-4m2", "property": "point defect", "of": {"defect": "interstitial Ga"}, "method": {"name": "r²SCAN supercell at one k-point, searched from several starting structures in PBEsol, corrected for its size, and set against HSE06's band edges, with the energies of the states that are stable or nearly so from a larger supercell of 96 atoms", "program": "VASP 6.6.1, with our DFT code for the band edges and the permittivity, and pydefect 0.10.1 for the correction", "known_error": "This sort of defect wasn't checked systematically, but donors' levels deeper than 0.1 eV were 0.4 eV from measured ones on average, and anion vacancies' 0.6 eV; formation energies were 0.5 eV off for Schottky and Frenkel pairs, nearly all in halides, and a like calculation of neutral oxygen vacancies was 0.8 eV off; those tests had no larger supercell."}, "notes": ["Charges from +3 to +1 were calculated, in a supercell of 48 atoms whose images lie 10.6 Å apart. There, at one mean-value k-point, away from Γ, VASP relaxed twelve defect structures with PBEsol, and then, with r²SCAN, the best at each charge that the defect held. A relaxation stops, often at its first step in the second functional, once it is predicted to gain under 4 meV more in the first or 8 meV in the second, and that gain is counted. One that runs out of steps may have up to 50 meV left. The size correction (after Kumagai and Oba) uses a static permittivity of 12.2 to 12.3 by axis.", "The remaining notes are on the crystal's structure and ground state.", "The gap in r²SCAN is typically 20 to 30% too narrow, by our tests."], "caution": "Some of these results are doubtful; see the notes after them.", "values": {"host_band_gap_eV": 1.75, "stable_charges": [3, 2, 1, 0], "further_charges_may_be_stable": true, "transition_levels": [{"charges": "+3/+2", "above_valence_band_eV": 0.31, "below_conduction_band_eV": 1.44}, {"charges": "+2/+1", "above_valence_band_eV": 0.57, "below_conduction_band_eV": 1.18}, {"charges": "+1/0", "above_valence_band_eV": 1.74, "below_conduction_band_eV": 0.01, "kind": "shallow donor"}], "formation_energy_with_fermi_level_at_valence_band_top_eV": {"+3": 1.18, "+2": 1.5, "+1": 2.07, "0": 3.81}, "formation_energy_with_fermi_level_in_mid_gap_eV": 2.95, "growth_for_these_energies": {"favours_the_defect": "most", "chemical_potentials_from_elements_at_0_K_eV": {"Ga": -0.3}, "in_equilibrium_with": ["the phases into which the crystal would decompose, in its place", "elemental In", "solid GaP from the Materials Project"]}, "opposite_growth": {"chemical_potentials_from_elements_at_0_K_eV": {"Ga": -1.05}, "in_equilibrium_with": ["the phases into which the crystal would decompose, in its place", "elemental P", "solid InP from the Materials Project"], "adds_to_formation_energy_eV": 0.76}, "unpaired_electrons": {"+3": 0, "+2": 1, "+1": 0}, "capture_of_a_carrier": {"charge_before": 2, "captures": "electron", "zero_phonon_line_eV": 1.18, "relaxation_energy_eV": 0.12, "mean_phonon_energy_meV": null, "huang_rhys_factor": null, "classical_barrier_to_nonradiative_capture_eV": null, "emission_peak_if_radiative_eV": 1.05, "emission_width_at_300_K_eV": 0.19}}, "structure": {"cell": {"a": 4.002, "c": 5.718}, "sites": [["In", "1a", 0, 0, 0], ["Ga", "1c", 0.5, 0.5, 0.5], ["P", "2g", 0, 0.5, 0.2714]], "relaxed_in": "r²SCAN", "starting_structure": "an ordered model of a disordered alloy, made by putting other elements into a structure from the Materials Project or the Crystallography Open Database and relaxing it with the learned potential PET-OMat"}, "ground_state": {"method": "r²SCAN", "program": "our DFT code", "energy_above_hull_meV_per_atom": 29, "magnetic_order": "none"}, "notes_on_the_results": {"notes": ["Aligned by the mean electrostatic potential, HSE06's valence-band top lies 0.25 eV below r²SCAN's, and its conduction-band bottom 0.15 eV above r²SCAN's, whose gap is 1.35 eV with the supercell's settings. Unless it is said below, a deep level stays put while those edges move, so its depth changes by that edge's shift.", "With r²SCAN, VASP also relaxed the states that are stable or nearly so in a larger supercell, of 96 atoms whose images lie 14.0 Å apart, and corrected them likewise. That changed their energies by −0.07 eV at +3, +0.02 eV at +2 and +0.06 eV at +1. The results include those changes, while the structures, the relaxation that follows a capture and any other state's energy are the first cell's. Counting from the valence-band top, the first cell alone gave (+3/+2) at 0.22 eV; (+2/+1) at 0.54 eV; (+1/0) shallow, about 0.012 eV from the conduction-band bottom by a hydrogen-like model.", "The level (+1/0) is shallow: no supercell had that charge, and a hydrogen-like model with a calculated band mass of 0.13 free-electron masses binds it by roughly 0.012 eV.", "At a charge of +3, it has 4 P at 2.37 Å. At a charge of +2, with one unpaired electron and 32% of the atoms' spin on one Ga, it has 4 P at 2.40 Å. At a charge of +1, it has 4 P at 2.57 Å, 2 Ga at 2.91 Å and 4 In at 2.97 Å.", "These energies put the crystal 29 meV per atom above its competing phases of other formulas, which is within the functional's error, so it is taken as level with them, which narrows the chemical potentials' range or fixes them. From its element at 0 K, whatever else that would form, it costs 0.30 eV less.", "At a charge of +2 the defect can capture an electron from the conduction-band bottom, which frees 1.18 eV. The atoms then rearrange, by 33.5 amu^½ Å in mass-weighted distance, and give 0.12 eV to phonons, so the emission peaks at 1.05 eV. Of that relaxation, 0.02 eV is the correction for the cell's size, mostly for the ions' polarisation beyond it. The motion and its forces are only those within the cell. An atom moves by 1.5 Å or more, so that distance is too long if a like site lies nearer. By the forces that set off that motion, the phonons' mean energy is 21 meV, and so the Huang–Rhys factor is 6.0. That makes the band 0.12 eV wide at half its height in the cold, and 0.19 eV at 300 K. The two states' parabolas cross 2.2 eV up, which is the classical barrier to capture without light. Any error in HSE06's gap passes into these energies. One pair of parabolas doesn't describe so long a move, so the phonons' energy, the Huang–Rhys factor and the barrier can't be trusted. In our tests in GaN, this method's emission peaks were 0.15 to 0.9 eV too low.", "No run was made at a charge of 0, so a deeper state there isn't ruled out. No run was made at a negative charge, since the search stops where PBEsol shows no level of the defect's own for more electrons, so such a state isn't ruled out.", "The size correction reaches 1.6 eV in the first supercell, so the energy at a charge of +3 is less sure. Each charge's spin was chosen in PBEsol, at a k-point that splits degenerate levels, so a higher one may be the true one. Only its likeliest places were calculated, so a lower one may have been missed. Only the nearest neighbours are listed, so longer bonds may be left out.", "The remaining notes are on the crystal's structure and ground state.", "Another structure of this formula, one from Alexandria in space group I-42d, lies 17 meV per atom below the crystal."]}, "run_times": {"this_property": ["Our DFT code, r²SCAN single point (4 atoms, 96 k-points): 8 s on 4 vCPUs (Intel Xeon Platinum 8488C).", "Our DFT code, HSE06 single point with band energies (4 atoms, 245 k-points, bands at 1 k-point): 27 s on 16 vCPUs (AMD EPYC).", "Our DFT code, r²SCAN single point with band energies (4 atoms, 245 k-points, bands at 4 k-points): 6 s on 4 vCPUs (AMD EPYC).", "Our DFT code, r²SCAN DFPT Γ-point phonons, permittivity and Born charges with their ground state (4 atoms, 256 k-points, 864-point k-mesh for the density and further k-points of its own for the field's response): 58 s on 4 vCPUs (Intel Xeon 6975P-C).", "pydefect, finite-size charge corrections, 20 runs: 2 to 3 s each on 4 vCPUs (AMD EPYC), summing to 41 s.", "Its runs, timed or not, include those on the perfect crystal, and any on an element, but not those behind its hull of competing phases."]}}